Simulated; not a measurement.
{"formula": "CoRuIr2", "space_group": "I4/mmm", "property": "orbital make-up of the electronic states", "method": {"name": "r²SCAN, with Löwdin's projections of the states", "program": "our DFT code", "known_error": "In our tests on 61 crystals, our DFT code and VASP agreed within 0.05 eV on a centre and 1 point on a share nine times in ten, but another choice of orbitals often changes a share by 10 to 60% of itself, and typically moves a centre by 0.1 eV, or by 0.3 for an early metal's d and 0.7 for a metal's p."}, "notes": ["Our DFT code projects the states on free atoms' orbitals, made orthogonal by Löwdin's method, and our own script averages over energy, so counts and shares are approximate.", "A shell's centre is the mean energy of the middle 80% of its filled states, over all its element's atoms, and its marks are the means around their 10% and 90% points. Its count includes its share of the bonds, so a formally empty shell has one too.", "Energies are from the Fermi level, and states are counted down to −12 eV. A shell may have gaps between its marks, so its centre is a mean and needn't be a level. Weight in a distant band can pull a mark far out, and the centre too.", "Densities of states are of both spins, and are converged to about 5%, except beside narrow peaks and in dips. Those at the Fermi level are averaged over about 0.1 eV, so beside a steep edge they take in its tail.", "The rest of the states lies in shells that aren't named, such as most elements' outer s, or in no orbital, as between the atoms. Most metals' empty p shells aren't projected on, so their neighbours' counts and shares take in part of that weight.", "These states are calculated without spin–orbit coupling, which would split Ir 5d.", "The remaining notes are on the crystal's structure and ground state.", "r²SCAN puts the magnetic metals Cr, Fe and Co too low in energy beside many of their compounds, so one that has been made can seem unstable, most of all where that element is among its competing phases.", "r²SCAN can give a metal moments that are too large, or that the real one lacks, and can choose the wrong order."], "caution": "The crystal's structure or ground state is in some doubt; see the notes after the results.", "values": {"filled_shells": {"Co 3d": {"electrons_per_atom": 7.7, "centre_eV": -2.56, "lower_mark_eV": -5.1, "upper_mark_eV": -0.5}, "Ru 4d": {"electrons_per_atom": 7.2, "centre_eV": -3.2, "lower_mark_eV": -6.1, "upper_mark_eV": -0.5}, "Ir 5d": {"electrons_per_atom": 7.9, "centre_eV": -3.69, "lower_mark_eV": -6.2, "upper_mark_eV": -0.8}}, "states_at_the_fermi_level_per_eV_per_atom": 1.09, "mean_states_per_eV_per_atom_in_ranges_from_the_fermi_level": {"−1.5 to 0 eV": 1.22, "−0.3 to 0 eV": 1.23, "0 to 0.3 eV": 1.01, "0 to 1.5 eV": 1.02}, "shares_at_the_fermi_level_percent": {"Ir 5d": 37, "Ru 4d": 30, "Co 3d": 28, "the rest": 5}, "states_at_the_fermi_level_per_eV_per_atom_of_its_element": {"Co 3d": 1.22, "Ru 4d": 1.3, "Ir 5d": 0.8}}, "structure": {"cell": {"a": 3.755, "c": 7.547}, "sites": [["Co", "2a", 0, 0, 0], ["Ru", "2b", 0, 0, 0.5], ["Ir", "4d", 0, 0.5, 0.25]], "relaxed_in": "r²SCAN", "starting_structure": "a calculated one from the Alexandria database"}, "ground_state": {"method": "r²SCAN", "program": "our DFT code", "energy_above_hull_meV_per_atom": 83, "magnetic_order": "ferromagnetic"}, "notes_on_the_results": {"notes": ["Within 1.5 eV of the Fermi level the density of states, per eV and atom and averaged over about 0.1 eV, is highest (1.36) at −0.70 eV. Within 1.5 eV of the Fermi level it is lowest (0.82) at +0.45 eV.", "The remaining notes are on the crystal's structure and ground state.", "A non-collinear magnetic order, of which none was calculated, is likely to be lower."]}, "run_times": {"this_property": ["Our DFT code, r²SCAN single point with density of states (4 atoms, 11×11×11 k-mesh, 20×20×20 k-mesh for the density of states, spin-polarised): 19 s on 16 vCPUs (Intel Xeon)."]}}